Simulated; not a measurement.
{"what": "The least recoil energy that knocks Br off a surface, as in sputtering and in the ion step of plasma atomic layer etching", "surface": "Si(111), with one H on each top Si atom, then modified (H replaced by Br: 9 in the cell, or 7.8 per nm²)", "kick": "It's given to the Br atom, along the outward normal.", "series": "Other records change the material, its ending, the modifier, its coverage, the kicked atoms or the angle.", "method": "Born–Oppenheimer molecular dynamics in plane-wave PAW DFT, with r²SCAN in VASP, a cutoff of 400 eV and no dipole correction. It has a shifted 2×2 mesh, Gaussian smearing of 0.08 eV, whose free energy it follows, and the PAW files Br, H and Si.", "search": "The kicked atoms are given one common velocity, and the rest start still, at 0 K. Velocity Verlet moves them on VASP's forces, with no thermostat and a time step that keeps each move under about 0.1 Å. As bonds stretch, the electrons are solved again from spin-polarised starts, and a lower state is taken. A trial near the threshold then goes back to about where that state became the lower. The energy that it still gains is added to the outward motion of the kicked atoms and their ligands. A trial ends once the leading atom has turned back, or has come clear, with whatever it carries, by 2.5 Å more than the covalent radii's sum and at least 4 Å, or by 0.8 Å less once it's over the whole slab and pulled by under 0.2 eV/Å. One that does neither in 1.6 ps or 700 steps, or that nears the slab's next image, counts as not leaving. One that is clear counts as leaving if it has energy to spare. That is its kinetic energy along the normal, less the binding that remains and the numerical drift of the total energy, of which a hot molecule, or one with atoms that weren't kicked, is charged only its rise's share. The binding comes from the slab and the fragment calculated apart, each neutral and as it stands. Kicks are tried until one that takes it off and one that doesn't lie within 6%. That assumes that a stronger kick never does less, which can fail where the atom runs into others or can take them with it. Where that seemed likely, a weaker kick was tried too.", "limits": "This is one site and one direction, and counts only the first flight. What leaves is taken to be neutral, and the electrons stay in their lowest state that was found. Their total spin is free to change, which a real flight may be too quick for, and would then cost more. There are no vibrations, which would spread the threshold, and no spin–orbit coupling, which would lower it for a heavy open-shell atom. It isn't the ion energy at which sputtering begins, since an ion passes on only part of its energy, and that has to be turned outwards.", "check_against_measurements": "Three thresholds in r²SCAN were checked against electron-beam damage. A threshold's largest part is the energy to free an atom, which was checked by 24 elements' cohesive energies, without zero-point or spin–orbit terms. In r²SCAN those are a mean of 0.36 eV (6%) off, and the differences between elements 0.51 eV (25%), of which 94% have the right sign. The three thresholds meet the marks that were set beforehand, but those differences miss theirs, of 20%, so a comparison between elemental solids is rough. Its bonds to other elements weren't checked.", "slab": "Br₉H₉Si₅₄, over 115 Å². The slab was cut from the bulk crystal, with 3 bilayers and an H-capped back. The lowest bilayer and its H are held. The modified layer is the lowest, in r²SCAN+rVV10 in our DFT code, of those that learned potentials proposed after 16,824 trial structures. A plasma leaves a layer that is less ordered, and often thicker. Its lattice is r²SCAN+rVV10's, from our DFT code. Its free atoms were relaxed in r²SCAN in VASP, to a largest force of 0.03 eV/Å.", "threshold_in_r²SCAN": {"eV": 4.58, "between_eV": [4.553, 4.803], "found": "where the spare energy vanishes, by interpolation", "the_Br_leaves_just_above_it_as": "Br", "ratio_to_the_frozen_removal_energy": 1.34}, "the_kicked_atoms": {"about": "In r²SCAN, before the kick. Bonds are judged by distance, up to 1.25 times the covalent radii's sum, but none is counted between a compound's cations, and only one for an H on a non-metal. Bader's charges scatter by about 0.1 e between like atoms, and divide a bond between the host's own atoms unreliably.", "kicked_mass_Da": 79.9, "depth_of_the_Br_under_the_highest_atom_Å": 0.0, "bonds_to_the_rest_Å": {"Br–Si": [2.23]}, "Bader_charges_e": {"the_kicked_Br": -0.64, "mean_of_the_atoms_that_hold_it": {"Si": 0.67}}, "the_slab's_gap_on_these_k_points_eV": 1.32}, "frozen_removal_energy": {"about": "The energy to take the kicked atoms far away with every atom frozen, theirs and the slab's, as single points on the r²SCAN structure. The slab and the free atoms are each neutral, and each the lowest that a few starting spins led to. The other methods start from r²SCAN's electronic states, and only rVV10 has long-range dispersion. Nothing relaxes, so it's more than a desorption energy.", "eV": {"r²SCAN": 3.43, "r²SCAN+rVV10": 3.62, "PBEsol": 3.65, "RPBE": 2.92, "HSE06": 3.33}, "the_methods": "agree that it costs energy", "spread_eV": 0.74, "spread_%_of_r²SCAN's": 21.5, "moments_in_r²SCAN_μB": {"free Br": 1, "the slab that is left": 1.0}}, "trials_in_r²SCAN": [{"kick_eV": 4.553, "outcome": "Br comes clear, but would fall back", "after_fs": 159, "steps_calculated": 50, "highest_rise_Å": 2.77, "kinetic_energy_along_the_normal_eV": 0.34, "binding_that_remains_eV": 0.34, "spare_eV": -0.03, "gained_by_changes_of_spin_state_eV": 0.04, "drift_of_the_total_energy_%_of_the_kick": 0.8}, {"kick_eV": 4.803, "outcome": "Br leaves", "after_fs": 154, "steps_calculated": 47, "highest_rise_Å": 2.95, "kinetic_energy_along_the_normal_eV": 0.57, "binding_that_remains_eV": 0.31, "spare_eV": 0.23, "gained_by_changes_of_spin_state_eV": 0.03, "drift_of_the_total_energy_%_of_the_kick": 0.8}, {"kick_eV": 5.105, "outcome": "Br leaves", "after_fs": 144, "steps_calculated": 41, "highest_rise_Å": 3.08, "kinetic_energy_along_the_normal_eV": 0.9, "binding_that_remains_eV": 0.28, "spare_eV": 0.58, "gained_by_changes_of_spin_state_eV": 0.08, "drift_of_the_total_energy_%_of_the_kick": 0.8}], "the_slowest_flight_that_left": {"about": "In r²SCAN, after the kick of 4.803 eV. The rise, the kinetic energy and the pull are along the normal, for the centre of mass of the kicked atoms with any ligands that hung on them, less any that have broken away. Their moment is that within the PAW spheres, which hold only part of it.", "columns": ["fs", "rise_Å", "kinetic_energy_eV", "the_cell's_potential_energy_eV", "pull_back_eV_per_Å", "moment_μB"], "rows": [[16.26, 0.53, 3.89, 0.84, 2.36, 0.0], [35.26, 1.06, 2.67, 1.82, 2.16, 0.0], [54.24, 1.5, 1.79, 2.67, 1.89, 0.0], [82.06, 2.0, 1.04, 3.56, 1.01, 0.29], [117.83, 2.51, 0.71, 4.02, 0.43, 0.47]], "hardest_pull_eV_per_Å": 2.36, "at_a_rise_of_Å": 0.62, "as_Br_comes_clear": {"angle_from_the_normal_deg": 0, "kinetic_energy_of_its_sideways_motion_eV": 0.0, "kinetic_energy_of_the_slab_eV": 0.48, "largest_move_of_an_atom_of_the_slab_Å": 0.58}}, "least_energy_of_a_particle_that_could_give_the_kick": {"about": "By the kinematics of one elastic head-on collision, from the r²SCAN threshold. They hold only for one direct hit from behind the atom, as by an electron that has crossed a thin foil, and aren't thresholds for a plasma's ions.", "an_ion_eV": {"He": 25.2, "Ne": 7.12, "Ar": 5.16, "Kr": 4.59, "Xe": 4.87}, "an_electron_keV": 146.0}, "tests_of_the_method": {"The frozen removal energy in r²SCAN on a Γ-centred 3×3 mesh": {"eV": 3.43, "difference_eV": 0.0, "difference_%": 0.0}}, "structure": {"about": "In Å, with atoms counted from 0.", "cell": [[11.531, 0.0, 0.0], [-5.766, 9.986, 0.0], [0.0, 0.0, 24.8]], "symbols": ["Si", "Si", "Si", "Si", "Si", "Si", "Si", "Si", "Si", "Si", "Si", "Si", "Si", "Si", "Si", "Si", "Si", "Si", "H", "H", "H", "H", "H", "H", "H", "H", "H", "Si", "Si", "Si", "Si", "Si", "Si", "Si", "Si", "Si", "Si", "Si", "Si", "Si", "Si", "Si", "Si", "Si", "Si", "Si", "Si", "Si", "Si", "Si", "Si", "Si", "Si", "Si", "Si", "Si", "Si", "Si", "Si", "Si", "Si", "Si", "Si", "Br", "Br", "Br", "Br", "Br", "Br", "Br", "Br", "Br"], "positions": [[1.922, 7.767, 3.496], [5.766, 1.11, 3.496], [3.844, 4.438, 3.496], [5.766, 7.767, 3.496], [9.609, 1.11, 3.496], [7.687, 4.438, 3.496], [-1.922, 7.767, 3.496], [1.922, 1.11, 3.496], [0.0, 4.438, 3.496], [0.0, 6.658, 4.28], [3.844, 0.0, 4.28], [1.922, 3.329, 4.28], [3.844, 6.658, 4.28], [7.687, 0.0, 4.28], [5.766, 3.329, 4.28], [-3.844, 6.658, 4.28], [0.0, 0.0, 4.28], [-1.922, 3.329, 4.28], [1.922, 7.767, 2.0], [5.766, 1.11, 2.0], [3.844, 4.438, 2.0], [5.766, 7.767, 2.0], [9.609, 1.11, 2.0], [7.687, 4.438, 2.0], [-1.922, 7.767, 2.0], [1.922, 1.11, 2.0], [0.0, 4.438, 2.0], [3.843, 6.658, 6.629], [7.687, 0.001, 6.629], [5.765, 3.329, 6.629], [-3.844, 6.658, 6.629], [-5.766, 9.987, 6.629], [-1.922, 3.329, 6.629], [0.0, 6.658, 6.629], [3.843, 0.001, 6.629], [1.921, 3.329, 6.629], [1.922, 5.548, 7.415], [0.0, 8.877, 7.415], [3.843, 2.22, 7.415], [5.765, 5.548, 7.415], [3.843, 8.877, 7.415], [7.687, 2.22, 7.415], [-1.922, 5.548, 7.415], [-3.844, 8.877, 7.415], [0.0, 2.22, 7.415], [5.765, 5.548, 9.771], [3.843, 8.876, 9.771], [7.687, 2.219, 9.771], [-1.922, 5.548, 9.771], [-3.844, 8.876, 9.771], [-0.001, 2.219, 9.771], [1.921, 5.548, 9.771], [-0.001, 8.876, 9.771], [3.843, 2.219, 9.771], [3.843, 4.438, 10.538], [1.921, 7.767, 10.538], [5.765, 1.109, 10.538], [7.687, 4.438, 10.538], [5.765, 7.767, 10.538], [9.609, 1.109, 10.538], [-0.001, 4.438, 10.538], [-1.922, 7.767, 10.538], [1.921, 1.109, 10.538], [5.765, 1.112, 12.764], [-1.923, 7.77, 12.764], [3.844, 4.44, 12.764], [0.0, 4.44, 12.764], [5.766, 7.769, 12.764], [1.922, 7.77, 12.764], [1.922, 1.112, 12.764], [-1.922, 1.112, 12.764], [7.687, 4.441, 12.764]], "held_atoms": [0, 1, 2, 3, 4, 5, 6, 7, 8, 9, 10, 11, 12, 13, 14, 15, 16, 17, 18, 19, 20, 21, 22, 23, 24, 25, 26], "kicked_atoms": [63], "direction_of_the_kick": [0, 0, 1], "moves_of_over_0.2_Å_by_the_end_of_the_trial_at_4.803_eV": {"Si 47": [-0.12, -0.07, 0.16], "Si 52": [0.0, 0.14, 0.16], "Si 53": [0.12, -0.07, 0.16], "Si 56": [0.0, 0.0, 0.58], "Br 63": [0.0, 0.0, 2.95]}}, "run_times": ["r²SCAN relaxation in VASP (72 atoms): 190 s on 32 vCPUs (Intel Xeon).", "single point in VASP (r²SCAN), 7 runs (71 to 72 atoms): 93 to 763 s each on 32 vCPUs (AMD EPYC, Intel Xeon).", "single points of a free atom or molecule in VASP, in several spin states (r²SCAN) (1 atoms): 54 s on 16 vCPUs (AMD EPYC).", "a leg of a r²SCAN trajectory in VASP, 3 runs (72 atoms): 1,962 to 3,997 s each on 32 vCPUs (AMD EPYC, Intel Xeon).", "single points in VASP (r²SCAN, r²SCAN+rVV10, PBEsol, RPBE), 2 runs (71 to 72 atoms): 132 to 339 s each on 32 vCPUs (AMD EPYC, Intel Xeon).", "single points of a free atom or molecule in VASP, in several spin states (r²SCAN, r²SCAN+rVV10, PBEsol, RPBE) (1 atoms): 83 s on 16 vCPUs (AMD EPYC).", "r²SCAN single point in VASP, with Bader's charges by critic2 (72 atoms): 75 s on 32 vCPUs (Intel Xeon).", "single points in VASP (r²SCAN, HSE06), 2 runs (71 to 72 atoms): 1,358 to 1,662 s each on 32 vCPUs (AMD EPYC, Intel Xeon).", "single points of a free atom or molecule in VASP, in several spin states (r²SCAN, HSE06) (1 atoms): 62 s on 16 vCPUs (Intel Xeon)."]}